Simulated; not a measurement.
{"series": "The resistance that guests add to the Σ27 (115)[1-10] symmetric tilt boundary of Cu (fcc)", "what_changes": "the guest", "about": "These values are gathered from the members' own records, and the series may have further members that aren't given here. A pair of members is compared in the methods that have both. The methods disagree on it if two put it in opposite orders, each by more than any stated margin, and it's otherwise too close to tell if one is within that margin. Signs are counted likewise. A percentage is null where the mean size is within the margin. Agreement between methods doesn't show that they're right.", "quantities": [{"quantity": "the added specific resistance at 1.0 guests per nm², in fΩ m²", "methods_and_checks": [{"for": ["Ag", "Al", "B", "C", "Cl", "F", "H", "Mg", "N", "Ni", "O", "P", "Ru", "S", "Si", "Ta", "Ti", "W", "Zn"], "about": "Landauer transmission from plane-wave DFT, in r²SCAN, PBEsol and LAK (the meta-GGA of Lebeda, Aschebrock and Kümmel), across one flat, ordered boundary that r²SCAN relaxed from potentials' proposals. The resistance leaves out the perfect crystals' ballistic one. We found no usable measurement of what a known amount of an impurity adds to a boundary's resistance. On elemental metals' clean boundaries this method missed its lab check, as in earlier studies, since real polycrystals resisted up to several times as much. The guests are an ordered array, relaxed from the lowest site that a dilute search found."}, {"for": ["Co"], "about": "The resistance leaves out the perfect crystals' ballistic one. We found no usable measurement of what a known amount of an impurity adds to a boundary's resistance. On elemental metals' clean boundaries this method missed its lab check, as in earlier studies, since real polycrystals resisted up to several times as much. The guests are an ordered array, relaxed from the lowest site that a dilute search found."}, {"for": ["Mn", "Mo"], "about": "The resistance leaves out the perfect crystals' ballistic one. We found no usable measurement of what a known amount of an impurity adds to a boundary's resistance. On elemental metals' clean boundaries this method missed its lab check, as in earlier studies, since real polycrystals resisted up to several times as much. The guests are an ordered array, relaxed from the lowest site that a dilute search found."}], "members": [{"member": "Ag", "note": "The clean boundary has 0.121 fΩ m² in r²SCAN. The bicrystal in which it was searched was distorted even in its grains' middles, so thicker grains may have another form. In r²SCAN and PBEsol and LAK this cell or the clean one lacks the second, refined self-consistent run, so their difference is less sure. An atom moved by 0.3 Å in the last relaxation, so this form differs from the bicrystal's.", "r²SCAN": 0.005, "PBEsol": 0.005, "LAK": 0.007}, {"member": "Al", "note": "The clean boundary has 0.121 fΩ m² in r²SCAN. The bicrystal in which it was searched was distorted even in its grains' middles, so thicker grains may have another form. In r²SCAN and PBEsol and LAK this cell or the clean one lacks the second, refined self-consistent run, so their difference is less sure. An atom moved by 0.4 Å in the last relaxation, so this form differs from the bicrystal's.", "r²SCAN": 0.012, "PBEsol": 0.011, "LAK": 0.015}, {"member": "B", "note": "The clean boundary has 0.121 fΩ m² in r²SCAN. The bicrystal in which it was searched was distorted even in its grains' middles, so thicker grains may have another form. In r²SCAN and PBEsol and LAK this cell or the clean one lacks the second, refined self-consistent run, so their difference is less sure. An atom moved by 0.5 Å in the last relaxation, so this form differs from the bicrystal's.", "r²SCAN": 0.066, "PBEsol": 0.063, "LAK": 0.071}, {"member": "C", "note": "The clean boundary has 0.121 fΩ m² in r²SCAN. The bicrystal in which it was searched was distorted even in its grains' middles, so thicker grains may have another form. In r²SCAN and PBEsol and LAK this cell or the clean one lacks the second, refined self-consistent run, so their difference is less sure. An atom moved by 0.5 Å in the last relaxation, so this form differs from the bicrystal's.", "r²SCAN": 0.115, "PBEsol": 0.112, "LAK": 0.119}, {"member": "Cl", "note": "The clean boundary has 0.121 fΩ m² in r²SCAN. The bicrystal in which it was searched was distorted even in its grains' middles, so thicker grains may have another form. From its start at the searched site the grains slid by 0.2 Å, and neighbours' distances changed by up to 0.7 Å. So the boundary has changed its form, and the added resistance includes that. In r²SCAN and PBEsol and LAK this cell or the clean one lacks the second, refined self-consistent run, so their difference is less sure. An atom moved by 0.2 Å in the last relaxation, so this form differs from the bicrystal's.", "r²SCAN": 0.134, "PBEsol": 0.133, "LAK": 0.135}, {"member": "Co", "PBEsol": 0.091, "LDA": 0.086}, {"member": "F", "note": "The clean boundary has 0.121 fΩ m² in r²SCAN. The bicrystal in which it was searched was distorted even in its grains' middles, so thicker grains may have another form. In r²SCAN and PBEsol and LAK this cell or the clean one lacks the second, refined self-consistent run, so their difference is less sure. An atom moved by 1.0 Å in the last relaxation, so this form differs from the bicrystal's.", "r²SCAN": 0.086, "PBEsol": 0.084, "LAK": 0.087}, {"member": "H", "note": "The clean boundary has 0.122 fΩ m² in r²SCAN. The bicrystal in which it was searched was distorted even in its grains' middles, so thicker grains may have another form. In r²SCAN and PBEsol and LAK this cell or the clean one lacks the second, refined self-consistent run, so their difference is less sure. An atom moved by 0.4 Å in the last relaxation, so this form differs from the bicrystal's.", "r²SCAN": 0.024, "PBEsol": 0.022, "LAK": 0.025}, {"member": "Mg", "note": "The clean boundary has 0.121 fΩ m² in r²SCAN. The bicrystal in which it was searched was distorted even in its grains' middles, so thicker grains may have another form. In r²SCAN and PBEsol and LAK this cell or the clean one lacks the second, refined self-consistent run, so their difference is less sure. An atom moved by 0.3 Å in the last relaxation, so this form differs from the bicrystal's.", "r²SCAN": 0.006, "PBEsol": 0.006, "LAK": 0.007}, {"member": "Mn", "r²SCAN": 0.023, "PBEsol": 0.038, "LDA": 0.043}, {"member": "Mo", "r²SCAN": 0.244, "PBEsol": 0.301, "LDA": 0.301}, {"member": "N", "note": "The clean boundary has 0.122 fΩ m² in r²SCAN. The bicrystal in which it was searched was distorted even in its grains' middles, so thicker grains may have another form. In r²SCAN and PBEsol and LAK this cell or the clean one lacks the second, refined self-consistent run, so their difference is less sure. An atom moved by 0.2 Å in the last relaxation, so this form differs from the bicrystal's.", "r²SCAN": 0.159, "PBEsol": 0.157, "LAK": 0.162}, {"member": "Ni", "note": "The clean boundary has 0.121 fΩ m² in r²SCAN. The bicrystal in which it was searched was distorted even in its grains' middles, so thicker grains may have another form. In r²SCAN the guest hardly binds to this boundary, if at all, so it wouldn't gather there. Its site lies 2.3 Å from the plane. In r²SCAN and PBEsol and LAK this cell or the clean one lacks the second, refined self-consistent run, so their difference is less sure. An atom moved by 0.4 Å in the last relaxation, so this form differs from the bicrystal's.", "r²SCAN": 0.01, "PBEsol": 0.01, "LAK": 0.011}, {"member": "O", "note": "The clean boundary has 0.121 fΩ m² in r²SCAN. The bicrystal in which it was searched was distorted even in its grains' middles, so thicker grains may have another form. In r²SCAN and PBEsol and LAK this cell or the clean one lacks the second, refined self-consistent run, so their difference is less sure. An atom moved by 0.2 Å in the last relaxation, so this form differs from the bicrystal's.", "r²SCAN": 0.113, "PBEsol": 0.111, "LAK": 0.115}, {"member": "P", "note": "The clean boundary has 0.121 fΩ m² in r²SCAN. The bicrystal in which it was searched was distorted even in its grains' middles, so thicker grains may have another form. In r²SCAN and PBEsol and LAK this cell or the clean one lacks the second, refined self-consistent run, so their difference is less sure. An atom moved by 0.5 Å in the last relaxation, so this form differs from the bicrystal's.", "r²SCAN": 0.091, "PBEsol": 0.085, "LAK": 0.097}, {"member": "Ru", "note": "The clean boundary has 0.121 fΩ m² in r²SCAN. The bicrystal in which it was searched was distorted even in its grains' middles, so thicker grains may have another form. In r²SCAN and PBEsol and LAK this cell or the clean one lacks the second, refined self-consistent run, so their difference is less sure. An atom moved by 0.4 Å in the last relaxation, so this form differs from the bicrystal's.", "r²SCAN": 0.146, "PBEsol": 0.147, "LAK": 0.146}, {"member": "S", "note": "The clean boundary has 0.121 fΩ m² in r²SCAN. The bicrystal in which it was searched was distorted even in its grains' middles, so thicker grains may have another form. In r²SCAN and PBEsol and LAK this cell or the clean one lacks the second, refined self-consistent run, so their difference is less sure. An atom moved by 0.5 Å in the last relaxation, so this form differs from the bicrystal's.", "r²SCAN": 0.13, "PBEsol": 0.125, "LAK": 0.134}, {"member": "Si", "note": "The clean boundary has 0.121 fΩ m² in r²SCAN. The bicrystal in which it was searched was distorted even in its grains' middles, so thicker grains may have another form. In r²SCAN and PBEsol and LAK this cell or the clean one lacks the second, refined self-consistent run, so their difference is less sure. An atom moved by 0.5 Å in the last relaxation, so this form differs from the bicrystal's.", "r²SCAN": 0.042, "PBEsol": 0.039, "LAK": 0.047}, {"member": "Ta", "note": "The clean boundary has 0.121 fΩ m² in r²SCAN. The bicrystal in which it was searched was distorted even in its grains' middles, so thicker grains may have another form. In r²SCAN and PBEsol and LAK this cell or the clean one lacks the second, refined self-consistent run, so their difference is less sure. An atom moved by 0.3 Å in the last relaxation, so this form differs from the bicrystal's.", "r²SCAN": 0.221, "PBEsol": 0.22, "LAK": 0.22}, {"member": "Ti", "note": "The clean boundary has 0.121 fΩ m² in r²SCAN. The bicrystal in which it was searched was distorted even in its grains' middles, so thicker grains may have another form. In r²SCAN and PBEsol and LAK this cell or the clean one lacks the second, refined self-consistent run, so their difference is less sure. An atom moved by 0.3 Å in the last relaxation, so this form differs from the bicrystal's.", "r²SCAN": 0.156, "PBEsol": 0.156, "LAK": 0.158}, {"member": "W", "note": "The clean boundary has 0.121 fΩ m² in r²SCAN. The bicrystal in which it was searched was distorted even in its grains' middles, so thicker grains may have another form. In r²SCAN and PBEsol and LAK this cell or the clean one lacks the second, refined self-consistent run, so their difference is less sure. An atom moved by 0.3 Å in the last relaxation, so this form differs from the bicrystal's.", "r²SCAN": 0.298, "PBEsol": 0.302, "LAK": 0.293}, {"member": "Zn", "note": "The clean boundary has 0.121 fΩ m² in r²SCAN. The bicrystal in which it was searched was distorted even in its grains' middles, so thicker grains may have another form. In r²SCAN and PBEsol and LAK this cell or the clean one lacks the second, refined self-consistent run, so their difference is less sure. An atom moved by 0.4 Å in the last relaxation, so this form differs from the bicrystal's.", "r²SCAN": -0.001, "PBEsol": -0.001, "LAK": 0.0}], "agreement": {"margin": 0.0037, "r²SCAN against PBEsol": {"on_each_member's_sign": {"agree": 20, "disagree": 0, "too_close_to_tell": 1}, "on_each_pair's_order": {"agree": 202, "disagree": 0, "too_close_to_tell": 8}, "mean_difference": -0.00219, "mean_absolute_difference_as_percent_of_the_mean_size": 5.1, "mean_absolute_difference_in_changes_between_members_as_percent_of_their_mean_size": 8.8}, "LAK against PBEsol": {"on_each_member's_sign": {"agree": 18, "disagree": 0, "too_close_to_tell": 1}, "on_each_pair's_order": {"agree": 165, "disagree": 0, "too_close_to_tell": 6}, "mean_difference": 0.00326, "mean_absolute_difference_as_percent_of_the_mean_size": 4.6, "mean_absolute_difference_in_changes_between_members_as_percent_of_their_mean_size": 5.4}, "LDA against PBEsol": {"on_each_member's_sign": {"agree": 3, "disagree": 0}, "on_each_pair's_order": {"agree": 3, "disagree": 0}, "mean_difference": 0.0, "mean_absolute_difference_as_percent_of_the_mean_size": 2.3, "mean_absolute_difference_in_changes_between_members_as_percent_of_their_mean_size": 3.8}}}, {"quantity": "the added specific resistance at 3.01 guests per nm², in fΩ m²", "methods_and_checks": [{"for": ["Ag", "Al", "C", "Cl", "F", "H", "Mg", "Mo", "N", "Ni", "O", "P", "Ru", "S", "Si", "Ta", "Ti", "W", "Zn"], "about": "Landauer transmission from plane-wave DFT, in r²SCAN, PBEsol and LAK (the meta-GGA of Lebeda, Aschebrock and Kümmel), across one flat, ordered boundary that r²SCAN relaxed from potentials' proposals. The resistance leaves out the perfect crystals' ballistic one. We found no usable measurement of what a known amount of an impurity adds to a boundary's resistance. On elemental metals' clean boundaries this method missed its lab check, as in earlier studies, since real polycrystals resisted up to several times as much. The guests are an ordered array, relaxed from the lowest site that a dilute search found."}, {"for": ["Co", "Mn"], "about": "The resistance leaves out the perfect crystals' ballistic one. We found no usable measurement of what a known amount of an impurity adds to a boundary's resistance. On elemental metals' clean boundaries this method missed its lab check, as in earlier studies, since real polycrystals resisted up to several times as much. The guests are an ordered array, relaxed from the lowest site that a dilute search found."}], "members": [{"member": "Ag", "note": "The clean boundary has 0.121 fΩ m² in r²SCAN. The bicrystal in which it was searched was distorted even in its grains' middles, so thicker grains may have another form. In r²SCAN and PBEsol and LAK this cell or the clean one lacks the second, refined self-consistent run, so their difference is less sure.", "r²SCAN": 0.015, "PBEsol": 0.014, "LAK": 0.019}, {"member": "Al", "note": "The clean boundary has 0.121 fΩ m² in r²SCAN. The bicrystal in which it was searched was distorted even in its grains' middles, so thicker grains may have another form. In r²SCAN and PBEsol and LAK this cell or the clean one lacks the second, refined self-consistent run, so their difference is less sure. An atom moved by 0.3 Å in the last relaxation, so this form differs from the bicrystal's.", "r²SCAN": 0.069, "PBEsol": 0.062, "LAK": 0.079}, {"member": "C", "note": "The clean boundary has 0.121 fΩ m² in r²SCAN. The bicrystal in which it was searched was distorted even in its grains' middles, so thicker grains may have another form. From its start at the searched site the grains slid by 0.6 Å, and neighbours' distances changed by up to 1.1 Å. So the boundary has changed its form, and the added resistance includes that. In r²SCAN and PBEsol and LAK this cell or the clean one lacks the second, refined self-consistent run, so their difference is less sure.", "r²SCAN": 0.237, "PBEsol": 0.234, "LAK": 0.245}, {"member": "Cl", "note": "The clean boundary has 0.121 fΩ m² in r²SCAN. The bicrystal in which it was searched was distorted even in its grains' middles, so thicker grains may have another form. From its start at the searched site the grains slid by 0.0 Å, and neighbours' distances changed by up to 1.0 Å. So the boundary has changed its form, and the added resistance includes that. In r²SCAN and PBEsol and LAK this cell or the clean one lacks the second, refined self-consistent run, so their difference is less sure.", "r²SCAN": 0.298, "PBEsol": 0.284, "LAK": 0.308}, {"member": "Co", "r²SCAN": 0.066, "PBEsol": 0.129, "LDA": 0.123}, {"member": "F", "note": "The clean boundary has 0.121 fΩ m² in r²SCAN. The bicrystal in which it was searched was distorted even in its grains' middles, so thicker grains may have another form. From its start at the searched site the grains slid by 0.0 Å, and neighbours' distances changed by up to 1.3 Å. So the boundary has changed its form, and the added resistance includes that. In r²SCAN and PBEsol and LAK this cell or the clean one lacks the second, refined self-consistent run, so their difference is less sure. An atom moved by 0.5 Å in the last relaxation, so this form differs from the bicrystal's.", "r²SCAN": 0.222, "PBEsol": 0.208, "LAK": 0.228}, {"member": "H", "note": "The clean boundary has 0.122 fΩ m² in r²SCAN. The bicrystal in which it was searched was distorted even in its grains' middles, so thicker grains may have another form. In r²SCAN and PBEsol and LAK this cell or the clean one lacks the second, refined self-consistent run, so their difference is less sure.", "r²SCAN": 0.103, "PBEsol": 0.095, "LAK": 0.111}, {"member": "Mg", "note": "The clean boundary has 0.121 fΩ m² in r²SCAN. The bicrystal in which it was searched was distorted even in its grains' middles, so thicker grains may have another form. In r²SCAN and PBEsol and LAK this cell or the clean one lacks the second, refined self-consistent run, so their difference is less sure.", "r²SCAN": 0.024, "PBEsol": 0.021, "LAK": 0.028}, {"member": "Mn", "r²SCAN": 0.077, "PBEsol": 0.101, "LDA": 0.108}, {"member": "Mo", "note": "The clean boundary has 0.121 fΩ m² in r²SCAN. The bicrystal in which it was searched was distorted even in its grains' middles, so thicker grains may have another form. In r²SCAN and PBEsol and LAK this cell or the clean one lacks the second, refined self-consistent run, so their difference is less sure.", "r²SCAN": 0.396, "PBEsol": 0.4, "LAK": 0.389}, {"member": "N", "note": "The clean boundary has 0.122 fΩ m² in r²SCAN. The bicrystal in which it was searched was distorted even in its grains' middles, so thicker grains may have another form. In r²SCAN and PBEsol and LAK this cell or the clean one lacks the second, refined self-consistent run, so their difference is less sure.", "r²SCAN": 0.259, "PBEsol": 0.26, "LAK": 0.261}, {"member": "Ni", "note": "The clean boundary has 0.121 fΩ m² in r²SCAN. The bicrystal in which it was searched was distorted even in its grains' middles, so thicker grains may have another form. In r²SCAN the guest hardly binds to this boundary, if at all, so it wouldn't gather there. Its site lies 2.3 Å from the plane. In r²SCAN and PBEsol and LAK this cell or the clean one lacks the second, refined self-consistent run, so their difference is less sure. An atom moved by 0.3 Å in the last relaxation, so this form differs from the bicrystal's.", "r²SCAN": 0.029, "PBEsol": 0.029, "LAK": 0.03}, {"member": "O", "note": "The clean boundary has 0.121 fΩ m² in r²SCAN. The bicrystal in which it was searched was distorted even in its grains' middles, so thicker grains may have another form. In r²SCAN and PBEsol and LAK this cell or the clean one lacks the second, refined self-consistent run, so their difference is less sure.", "r²SCAN": 0.239, "PBEsol": 0.236, "LAK": 0.242}, {"member": "P", "note": "The clean boundary has 0.121 fΩ m² in r²SCAN. The bicrystal in which it was searched was distorted even in its grains' middles, so thicker grains may have another form. In r²SCAN and PBEsol and LAK this cell or the clean one lacks the second, refined self-consistent run, so their difference is less sure. An atom moved by 0.5 Å in the last relaxation, so this form differs from the bicrystal's.", "r²SCAN": 0.236, "PBEsol": 0.221, "LAK": 0.253}, {"member": "Ru", "note": "The clean boundary has 0.121 fΩ m² in r²SCAN. The bicrystal in which it was searched was distorted even in its grains' middles, so thicker grains may have another form. In r²SCAN and PBEsol and LAK this cell or the clean one lacks the second, refined self-consistent run, so their difference is less sure.", "r²SCAN": 0.193, "PBEsol": 0.191, "LAK": 0.195}, {"member": "S", "note": "The clean boundary has 0.121 fΩ m² in r²SCAN. The bicrystal in which it was searched was distorted even in its grains' middles, so thicker grains may have another form. From its start at the searched site the grains slid by 0.2 Å, and neighbours' distances changed by up to 1.0 Å. So the boundary has changed its form, and the added resistance includes that. In r²SCAN and PBEsol and LAK this cell or the clean one lacks the second, refined self-consistent run, so their difference is less sure.", "r²SCAN": 0.252, "PBEsol": 0.236, "LAK": 0.264}, {"member": "Si", "note": "The clean boundary has 0.121 fΩ m² in r²SCAN. The bicrystal in which it was searched was distorted even in its grains' middles, so thicker grains may have another form. In r²SCAN and PBEsol and LAK this cell or the clean one lacks the second, refined self-consistent run, so their difference is less sure. An atom moved by 0.6 Å in the last relaxation, so this form differs from the bicrystal's.", "r²SCAN": 0.153, "PBEsol": 0.138, "LAK": 0.166}, {"member": "Ta", "note": "The clean boundary has 0.121 fΩ m² in r²SCAN. The bicrystal in which it was searched was distorted even in its grains' middles, so thicker grains may have another form. In r²SCAN and PBEsol and LAK this cell or the clean one lacks the second, refined self-consistent run, so their difference is less sure.", "r²SCAN": 0.334, "PBEsol": 0.335, "LAK": 0.332}, {"member": "Ti", "note": "The clean boundary has 0.121 fΩ m² in r²SCAN. The bicrystal in which it was searched was distorted even in its grains' middles, so thicker grains may have another form. In r²SCAN and PBEsol and LAK this cell or the clean one lacks the second, refined self-consistent run, so their difference is less sure.", "r²SCAN": 0.251, "PBEsol": 0.257, "LAK": 0.253}, {"member": "W", "note": "The clean boundary has 0.121 fΩ m² in r²SCAN. The bicrystal in which it was searched was distorted even in its grains' middles, so thicker grains may have another form. In r²SCAN and PBEsol and LAK this cell or the clean one lacks the second, refined self-consistent run, so their difference is less sure.", "r²SCAN": 0.41, "PBEsol": 0.413, "LAK": 0.408}, {"member": "Zn", "note": "The clean boundary has 0.121 fΩ m² in r²SCAN. The bicrystal in which it was searched was distorted even in its grains' middles, so thicker grains may have another form. In r²SCAN and PBEsol and LAK this cell or the clean one lacks the second, refined self-consistent run, so their difference is less sure. An atom moved by 0.3 Å in the last relaxation, so this form differs from the bicrystal's.", "r²SCAN": 0.015, "PBEsol": 0.014, "LAK": 0.019}], "agreement": {"margin": 0.0037, "PBEsol against r²SCAN": {"on_each_member's_sign": {"agree": 21, "disagree": 0}, "on_each_pair's_order": {"agree": 198, "disagree": 3, "too_close_to_tell": 9}, "mean_difference": 0.0, "mean_absolute_difference_as_percent_of_the_mean_size": 5.3, "mean_absolute_difference_in_changes_between_members_as_percent_of_their_mean_size": 10.8}, "LAK against r²SCAN": {"on_each_member's_sign": {"agree": 19, "disagree": 0}, "on_each_pair's_order": {"agree": 163, "disagree": 0, "too_close_to_tell": 8}, "mean_difference": 0.005, "mean_absolute_difference_as_percent_of_the_mean_size": 3.1, "mean_absolute_difference_in_changes_between_members_as_percent_of_their_mean_size": 4.7}, "LDA against r²SCAN": {"on_each_member's_sign": {"agree": 2, "disagree": 0}, "on_each_pair's_order": {"agree": 0, "disagree": 1}, "mean_difference": 0.044, "mean_absolute_difference_as_percent_of_the_mean_size": 61.5, "mean_absolute_difference_in_changes_between_members_as_percent_of_their_mean_size": 236.4}}}]}